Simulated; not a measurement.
{"formula": "Y3Mg3IrPd2", "space_group": "P-62m", "property": "surface energy and work function", "of": {"face": "(1 1 -2 0)", "terminations": ["2 Mg, with IrPd2 at 0.88 Å beneath it as cut", "Mg, with 2 Y at 0.28 Å beneath it as cut"]}, "method": {"name": "r²SCAN on a slab", "program": "dft", "known_error": "In our r²SCAN tests, work functions were 0.2 eV too low on average and up to 0.7 (37 faces of 16 crystals), and five elements' mean surface energies within 21% of measurement; compounds' are untested."}, "notes": ["The surface stress is rough: in our test on one face of a metal, it went from 0.8 to 1.9 N/m with the mesh and the thickness.", "The cut breaks 19.1 Y–Mg (3.30 to 3.33 Å), 7.6 Mg–Pd (2.84 Å), 7.6 Y–Pd (3.04 Å) and 1.9 Y–Ir (2.95 Å) bonds per nm², for the two new faces together.", "The slab's two sides differ, so its energy and stress are their means, and any pair of numbers is in the order of the terminations.", "The slab is bare and stoichiometric. A learned potential (PET-OMat) chose its cut and starting positions, from which r²SCAN relaxed it, with its middle held. A reconstruction may have been missed, and no other thickness was tried.", "The values leave out spin–orbit coupling."], "values": {"mean_surface_energy_J_per_m2": 1.08, "work_function_eV": [3.52, 3.05], "mean_tensile_surface_stress_averaged_over_directions_N_per_m": 1.4, "outer_atoms_move_out_from_slab_middle_A": [{"Mg": 0.0}, {"Mg": 0.03}]}, "structure": {"cell": {"a": 7.324, "c": 4.136}, "sites": [["Y", "3f", 0.4032, 0, 0], ["Mg", "3g", 0.7597, 0, 0.5], ["Ir", "1a", 0, 0, 0], ["Pd", "2d", "1/3", "2/3", 0.5]], "relaxed_in": "r²SCAN", "starting_structure": "a calculated one from the Open Quantum Materials Database", "slab": {"atoms": 27, "thickness_A": 11.0, "surface_cell": {"a": 4.14, "b": 12.69, "gamma": 90.0}}}, "ground_state": {"method": "r²SCAN", "program": "dft", "energy_above_hull_meV_per_atom": 10, "magnetic_order": "none"}, "notes_on_the_results": {"notes": ["Another cut of this face gives 1.14 J/m², as the mean of its two sides."]}, "run_times": {"this_property": ["The learned potential PET-OMat, first guess at the structure, which DFT may not use (9 atoms): 8 s on 4 vCPUs (Intel Xeon).", "The learned potential PET-OMat, screening and relaxations of candidate slabs, 3 runs (at most 112 atoms): from 24 s (1 face) to 3.3 min (11 faces) on 16 vCPUs, summing to 4.2 min.", "r²SCAN relaxation in a fixed cell, 4 runs (cell with vacuum, 4 steps): from 23 s (27 atoms, 25 k-points) to 2.0 min (54 atoms, 18 k-points) on 16 vCPUs, summing to 3.9 min.", "r²SCAN single point, 5 runs: from 33 s (27 atoms, 64 k-points, cell with vacuum) to 1.9 min (54 atoms, 42 k-points, cell with vacuum) on 16 vCPUs, summing to 4.7 min.", "r²SCAN single point, 3 runs (9 atoms): from 27 s (1,024 k-points) to 1.9 min (1,260 k-points) on 4 vCPUs (AMD EPYC), summing to 4.2 min.", "Together these used 3.7 vCPU-hours.", "These runs were for 4 cuts of its faces together."]}}